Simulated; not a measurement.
{"formula": "Ba20Ga5Ir7O44", "space_group": "Pm", "property": "vacancy", "of": {"defect": "Ir vacancy", "charge": 0}, "method": {"name": "r²SCAN supercell, relaxed in a fixed cell", "program": "dft", "known_error": "In 25 pure metals the vacancy's energy was 0.3 eV from the measured one on average and up to 1.1 eV off, and five vacancies other than O's in compounds with a gap were 0.2 to 1.1 eV too low; no alloy or metallic compound was checked, and of magnetic compounds only two oxides, whose O vacancies were 0.3 and 0.9 eV too high."}, "notes": ["Only the neutral defect was calculated, though in a crystal with a gap a charged one may cost less.", "An element's sites are numbered in the order in which the structure lists them.", "The values leave out spin–orbit coupling.", "The remaining notes are on the crystal's structure and ground state.", "The ground state's band edges weren't searched for again with spin–orbit coupling, so its gap with that may be too wide. The ground state's two gaps alone don't show whether spin–orbit coupling has inverted the bands.", "The magnetic orders were compared without spin–orbit coupling, which is strong on Ir, and can change which is lowest.", "r²SCAN can choose the wrong magnetic order, or give one to a crystal that really has none."], "caution": "The crystal's structure or ground state is in some doubt; see the notes after the results.", "values": {"formation_energy_with_its_atom_put_in_its_element_eV": null, "element_as": null, "change_of_net_moment_muB": null}, "structure": {"cell": {"a": 11.176, "b": 5.791, "c": 18.864, "beta": 90.23}, "sites": [["Ba", "1a", 0, 0, 0], ["Ba", "1a", 0.0658, 0, 0.7327], ["Ba", "1a", 0.1462, 0, 0.1969], ["Ba", "1a", 0.2253, 0, 0.5317], ["Ba", "1a", 0.3546, 0, 0.0321], ["Ba", "1a", 0.4335, 0, 0.6958], ["Ba", "1a", 0.5103, 0, 0.2467], ["Ba", "1a", 0.585, 0, 0.5011], ["Ba", "1a", 0.671, 0, 0.9223], ["Ba", "1a", 0.9073, 0, 0.4177], ["Ba", "1b", 0.0091, 0.5, 0.599], ["Ba", "1b", 0.0824, 0.5, 0.3414], ["Ba", "1b", 0.174, 0.5, 0.9221], ["Ba", "1b", 0.4088, 0.5, 0.4214], ["Ba", "1b", 0.4944, 0.5, 0.8427], ["Ba", "1b", 0.5707, 0.5, 0.096], ["Ba", "1b", 0.6497, 0.5, 0.6424], ["Ba", "1b", 0.7262, 0.5, 0.3088], ["Ba", "1b", 0.8575, 0.5, 0.8065], ["Ba", "1b", 0.9355, 0.5, 0.1442], ["Ga", "1a", 0.2761, 0, 0.3595], ["Ga", "1a", 0.3031, 0, 0.8587], ["Ga", "1a", 0.8439, 0, 0.5989], ["Ga", "1b", 0.7751, 0.5, 0.4818], ["Ga", "1b", 0.8066, 0.5, 0.9804], ["Ir", "1a", 0.7475, 0, 0.7362], ["Ir", "1a", 0.7485, 0, 0.1083], ["Ir", "1a", 0.827, 0, 0.2328], ["Ir", "1b", 0.2486, 0.5, 0.7306], ["Ir", "1b", 0.2546, 0.5, 0.1074], ["Ir", "1b", 0.3304, 0.5, 0.6071], ["Ir", "1b", 0.3334, 0.5, 0.2317], ["O", "1a", 0.006, 0, 0.5792], ["O", "1a", 0.129, 0, 0.3994], ["O", "1a", 0.1826, 0, 0.9216], ["O", "1a", 0.4052, 0, 0.4168], ["O", "1a", 0.4518, 0, 0.8982], ["O", "1a", 0.5882, 0, 0.0676], ["O", "1a", 0.6584, 0, 0.6466], ["O", "1a", 0.7277, 0, 0.3195], ["O", "1a", 0.8523, 0, 0.818], ["O", "1a", 0.9254, 0, 0.1407], ["O", "1b", 0.0823, 0.5, 0.7619], ["O", "1b", 0.1562, 0.5, 0.1995], ["O", "1b", 0.2302, 0.5, 0.5206], ["O", "1b", 0.3541, 0.5, 0.0204], ["O", "1b", 0.4273, 0.5, 0.701], ["O", "1b", 0.4944, 0.5, 0.2708], ["O", "1b", 0.6288, 0.5, 0.4392], ["O", "1b", 0.6784, 0.5, 0.9221], ["O", "1b", 0.9007, 0.5, 0.4213], ["O", "1b", 0.9525, 0.5, 0.9391], ["O", "2c", 0.1507, 0.2667, 0.07], ["O", "2c", 0.2158, 0.2684, 0.6532], ["O", "2c", 0.2836, 0.2601, 0.303], ["O", "2c", 0.2921, 0.2629, 0.8041], ["O", "2c", 0.3708, 0.2688, 0.1544], ["O", "2c", 0.4336, 0.2666, 0.5701], ["O", "2c", 0.6489, 0.2361, 0.773], ["O", "2c", 0.7109, 0.2307, 0.1856], ["O", "2c", 0.7856, 0.2437, 0.5393], ["O", "2c", 0.7984, 0.2397, 0.0366], ["O", "2c", 0.8529, 0.2251, 0.6865], ["O", "2c", 0.9306, 0.2334, 0.2705]], "relaxed_in": "r²SCAN", "starting_structure": "a guess, made by putting other elements into another crystal's structure, and relaxing or resizing it with learned potentials"}, "ground_state": {"method": "r²SCAN", "program": "dft", "energy_above_hull_meV_per_atom": 0, "magnetic_order": "antiferromagnetic"}, "notes_on_the_results": {"notes": ["Its energy isn't settled. It changes the moments of atoms over 5.1 Å away by up to 0.7 μB, so the supercell has left the crystal's magnetic state. In a supercell of 152 atoms that repeats every 11.2 Å, the calculation gave 2.83 eV for the vacancy on Ir2, against fcc Ir (space group Fm-3m). That is after 0.07 eV was taken off, by an estimate, for electrons or holes that crowd the bands. The cell's net moment changed by 2.10 μB. A lone vacancy's energy in this crystal may be very different, so nothing here counts as a value. A learned potential (PET-OMat) gave DFT its first guess. 30 further starting structures for DFT, on three of the sites, had a new bond or two between the vacancy's anions, or one anion moved into the empty site. One of the first kind gave the lowest form, though those anions moved apart again. Such a starting structure might lower another site too.", "The remaining notes are on the crystal's structure and ground state.", "Without a U, the gap in r²SCAN of a compound with moments on an open d shell can be several times too narrow."]}, "run_times": {"this_property": ["Choice of a supercell: 2 s on 16 vCPUs (Intel Xeon).", "The learned potential PET-OMat, relaxations of a supercell with a vacancy (151 atoms, 7 defect positions): 5.1 min on 16 vCPUs (Intel Xeon).", "r²SCAN relaxation in a fixed cell, 41 runs (6 k-points, spin-polarised): from 5.5 min (151 atoms, 7 steps) to 43 min (151 atoms, 19 steps) on 16 vCPUs, summing to 12 h.", "r²SCAN single point, 44 runs (spin-polarised): from 2.1 min (151 atoms, 6 k-points) to 23 min (151 atoms, 25 k-points) on 16 vCPUs, summing to 3.5 h.", "Together these used 254 vCPU-hours.", "Its runs, timed or not, include those on the perfect crystal, but not any shared ones behind its element's energy."]}}